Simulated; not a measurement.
{"formula": "SrYCuTe3", "space_group": "Cmcm", "property": "Bader charges", "method": {"name": "r²SCAN+rVV10, with Bader's analysis of the density", "program": "our DFT code", "known_error": "In our tests on over 100 crystals, our DFT code's and VASP's mean charges of an element differed by 0.01 e in the median, and by about 0.3 e at most, in perchlorates, where our DFT code's match a calculation with all the electrons."}, "notes": ["A Bader charge is not an oxidation state: in a salt it's usually smaller, and in an alloy it also counts how the atoms share the space.", "Our own script averages the atoms' charges, and gives any maximum of the density on a bond between two like atoms of a non-metal or metalloid to those atoms.", "The values leave out spin–orbit coupling.", "The remaining notes are on the crystal's structure and ground state.", "r²SCAN+rVV10 puts Cu's and Ag's filled d levels too high, so such a compound's gap is typically 0.6 to 1.1 eV too narrow, and can close.", "With spin–orbit coupling a gap in r²SCAN+rVV10 is usually too narrow, so it needn't be nearer the real one than the gap without."], "structure": {"cell": {"a": 4.326, "b": 14.418, "c": 11.304}, "sites": [["Sr", "4c", 0, 0.2458, 0.25], ["Y", "4a", 0, 0, 0], ["Cu", "4c", 0, 0.5297, 0.25], ["Te", "4c", 0, 0.9214, 0.25], ["Te", "8f", 0, 0.3587, 0.5659]], "relaxed_in": "r²SCAN+rVV10", "starting_structure": "a calculated one, made by putting other elements into a structure from the Materials Project or the Crystallography Open Database and relaxing it with the learned potential PET-OMat"}, "values": {"mean_charges_e": {"Sr": 1.5, "Y": 1.85, "Cu": 0.14, "Te": -1.16}, "mean_basin_volumes_Å3": {"Sr": 20.4, "Y": 15.9, "Cu": 16.2, "Te": 41.2}}, "ground_state": {"method": "r²SCAN+rVV10", "program": "our DFT code", "energy_above_hull_meV_per_atom": 0, "magnetic_order": "none"}, "run_times": {"this_property": ["Our DFT code, r²SCAN+rVV10 single point with Bader charges (12 atoms, 120 k-points): 33 s on 4 vCPUs (AMD EPYC)."]}}